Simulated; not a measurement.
{"formula": "MgSiP2", "space_group": "I-42d", "property": "relaxed structure and ground state", "method": {"name": "PBEsol", "program": "VASP 6.6.1", "in_general": "The crystal is relaxed with density functional theory in VASP, a plane-wave PAW code, using PBEsol, a GGA functional, with spin. DFT starts from a learned potential's guess (PET-MAD or PET-OMat) where that lies near the starting structure, and from the starting structure too where the guess goes far. A few collinear magnetic orders are tried wherever a moment survives, and the relaxation keeps the starting symmetry unless such an order lowers it. All this is at 0 K, for perfectly ordered crystals, without zero-point energy, spin–orbit coupling, a Hubbard U or long-range dispersion forces. VASP gives the energies, forces and stresses, and our own optimiser moves the atoms and the cell, with the stress corrected for the finite cutoff."}, "values": {"volume_Å3_per_atom": 20.73, "density_g_per_cm3": 2.29, "formation_energy_eV_per_atom": -0.415, "band_gap_eV": 1.15, "least_direct_gap_eV": 1.15, "magnetic_order": "none"}, "structure": {"cell": {"a": 5.734, "c": 10.088}, "sites": [["Mg", "4a", 0, 0, 0], ["Si", "4b", 0, 0, 0.5], ["P", "8d", 0.2926, 0.25, 0.125]], "relaxed_in": "PBEsol", "starting_structure": "a calculated one from the Open Quantum Materials Database", "before_relaxation": {"space_group": "I-42d", "cell": {"a": 5.737, "c": 10.253}, "sites": [["Mg", "4a", 0, 0, 0], ["Si", "4b", 0, 0, 0.5], ["P", "8d", 0.2911, 0.25, 0.125]]}}, "notes_on_the_results": {"notes": ["Relaxed MgSiP₂: space group I-42d, 8 atoms in the primitive cell, 20.73 Å³ per atom, 2.29 g/cm³", "Neighbours: Mg has 4 P at 2.54 Å [MgP₄ tetrahedron, angles 104 to 121°]. Si has 4 P at 2.25 Å [SiP₄ tetrahedron]. P has 2 Si at 2.25 Å (116° apart) and 2 Mg at 2.54 Å. The shortest Mg–Mg distance is 3.82 Å, Mg–Si 3.82 Å and Si–Si 3.82 Å.", "Formation energy: −0.415 eV per atom, from hcp Mg (space group P6_3/mmc), Si (space group Fd-3m) and black P (space group Cmce; measured enthalpies start from red P or else from white P, which lies higher).", "Magnetism: no moments survive from a start with parallel spins.", "Band gap (PBEsol): 1.15 eV, direct, at Γ."]}, "run_times": {"this_calculation": ["VASP, PBEsol single point, 2 runs (8 atoms): 20 s (32 k-points, spin-polarised, light settings) and 20 s (147 k-points) on 16 vCPUs.", "The learned potential PET-OMat, finite-difference Hessian to precondition DFT's relaxation (8 atoms): 11 s on 4 vCPUs (AMD EPYC).", "VASP, PBEsol relaxation (8 atoms, 32 k-points, 3 steps): 19 s on 16 vCPUs (Intel Xeon).", "VASP, PBEsol single point with band energies (8 atoms, 75 k-points, bands at 62 k-points): 24 s on 16 vCPUs (Intel Xeon).", "Together these used 23 vCPU-minutes."]}}